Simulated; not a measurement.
{"formula": "Rb4NbO4", "space_group": "I-4", "property": "relaxed structure and formation energy", "method": {"name": "r²SCAN+rVV10", "program": "dft"}, "notes": ["A learned potential took the relaxation's first steps, and DFT finished it. No distortion of lower symmetry was looked for, except any that an order of spins or orbitals brings, so the crystal may be unstable against one.", "The hull is built from a list of measured and predicted phases of these elements, in the same method. Most of those were relaxed by a learned potential and then loosely by DFT, which in a few left the potential's cell as it was.", "In our tests the cohesive energies of 22 transition metals missed by 0.4 eV per atom on average, and a compound carries its elements' errors in proportion.", "The states at the Fermi level are averaged over about 0.1 eV.", "The formation energy is relative to bcc Rb, bcc Nb and O₂ molecules.", "Our list of phases has no other structure of this formula, so none was compared.", "Without a U, r²SCAN+rVV10 can turn an insulating oxide or halide with moments into a metal."], "caution": "Some of these results are doubtful; see the notes after them.", "values": {"formation_energy_eV_per_atom": -2.036, "energy_above_hull_meV_per_atom": 91, "cohesive_energy_eV_per_atom": 4.42, "band_gap_eV": 0.0, "states_at_fermi_level_per_eV_per_atom": 0.18, "unenhanced_sommerfeld_coefficient_mJ_per_K2_per_mol_of_atoms": 0.43, "density_g_per_cm3": 3.13, "volume_Å3_per_atom": 29.41, "magnetic_order": "ferromagnetic", "kind_of_order_is_decided_in_this_method": false, "net_moment_μB_per_formula_unit": 0.71, "dimensions_of_bonding": 3, "is_polar": false, "nearest_neighbours_Å": {"Nb–O": 1.86, "Rb–O": 2.78}, "neighbours": {"Rb": "3 O (1 at 2.78 and 2 at 2.80 Å) [RbO₃, with angles of 103, 121 and 126°]", "Nb": "4 O at 1.86 Å [NbO₄ tetrahedron]", "O": "1 Nb at 1.86 Å and 3 Rb (1 at 2.78 and 2 at 2.80 Å)"}, "shortest_distances_of_other_pairs_Å": {"Rb–Rb": 3.84, "Rb–Nb": 3.9}, "lowest_mixture_of_other_formulas": [{"formula": "Rb3NbO4", "space_group": "Pnma", "share_of_atoms": 0.889, "formation_energy_eV_per_atom": -2.393, "structure_is_from": "Alexandria"}, {"formula": "Rb", "share_of_atoms": 0.111}], "energy_above_that_mixture_meV_per_atom": 91}, "structure": {"cell": {"a": 9.432, "c": 5.95}, "sites": [["Rb", "8g", 0.1228, 0.267, 0.4612], ["Nb", "2a", 0, 0, 0], ["O", "8g", 0.0789, 0.8597, 0.1808]], "relaxed_in": "r²SCAN+rVV10", "before_relaxation": {"source": "a calculated one, made by putting other elements into a structure from the Materials Project or the Crystallography Open Database and relaxing it with the learned potential PET-OMat", "space_group": "I-4", "cell": {"a": 9.477, "c": 6.014}, "sites": [["Rb", "8g", 0.1115, 0.2816, 0.4863], ["Nb", "2a", 0, 0, 0], ["O", "8g", 0.0735, 0.8541, 0.1809]]}}, "notes_on_the_results": {"notes": ["The magnetic order is undecided, since no order with opposed spins was tried. DFT often gives a metal weak moments that the real one lacks, so this one's may not be real.", "It has no gap, as the valence and conduction bands overlap, by at least 0.66 eV."], "on_the_method": {"known_error": "On compounds with a large volume per atom in our tests, it missed measured formation enthalpies by 0.06 eV per atom and volumes by 1.7% on average. Its competing phases and elements may have used any of our builds. Put on one zero, their energies agreed within 0.13 meV per atom in nine of ten, but about one magnetic run in fifty ended in another state."}}, "run_times": {"relaxation_and_ground_state": ["r²SCAN+rVV10 single point, 2 runs (9 atoms): 15 s (180 k-points, light settings) and 18 s (32 k-points, spin-polarised) on 4 vCPUs (Intel Xeon).", "r²SCAN+rVV10 single point, 4 runs (9 atoms): from 9 s (320 k-points) to 28 s (320 k-points, spin-polarised) on 16 vCPUs (Intel Xeon), summing to 67 s.", "r²SCAN+rVV10 relaxation (9 atoms, 160 k-points, 7 steps): 17 s on 16 vCPUs (Intel Xeon).", "r²SCAN+rVV10 single point with band energies, 4 runs (9 atoms, 320 k-points, spin-polarised): from 20 s (bands at 8 k-points) to 36 s (bands at 112 k-points) on 16 vCPUs (Intel Xeon), summing to 1.7 min.", "Together these used 52 vCPU-minutes."]}}